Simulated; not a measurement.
{"formula": "Rb2Li2NpTe4", "space_group": "C2/m", "property": "effective masses", "method": {"name": "r²SCAN+rVV10 without spin–orbit coupling or phonons, as the bare bands' conductivity masses, averaged over each edge's carriers at 300 K", "program": "The DFT code and BoltzTraP2 26.3.1", "known_error": "We have no test on magnets or on bands as narrow as its electrons', whose masses depend strongly on the functional, and whose real carriers often hop as small polarons."}, "notes": ["A carrier's mass is the harmonic mean over directions.", "The distance to the next band is the least at one k-point, among the states within 0.1 eV of the edge.", "The masses are averaged over magnetic domains.", "The moments are held in their order, which a real crystal may have lost at 300 K. Another order, even of nearly the same energy, can halve or double a heavy mass.", "In reality an actinide's 5f bands are much changed by spin–orbit coupling and by correlation, which are left out, so the figures for any edge that is made of them are only a rough guide.", "The remaining notes are on the crystal's structure and ground state.", "A partly filled 5f shell has several states in r²SCAN, and a calculation can end in one that is up to 0.1 eV per atom above the lowest, with another gap and another ranking of the magnetic orders.", "The ground state's moments on neptunium are the spins alone, without the orbital moments that spin–orbit coupling brings. The real moments on neptunium, and their order, may be quite different, or they may vanish.", "With moments on an open 5f shell, the gap in r²SCAN+rVV10 was typically one to two thirds of HSE06's in our tests, both without spin–orbit coupling, which may narrow them.", "With spin–orbit coupling a gap in r²SCAN+rVV10 is usually too narrow, so it needn't be nearer the real one than the gap without.", "r²SCAN+rVV10 can choose the wrong magnetic order, or give one to a crystal that really has none."], "caution": "Some of these results are doubtful; see the notes after them.", "structure": {"cell": {"a": 16.539, "b": 4.556, "c": 8.437, "beta": 109.84}, "sites": [["Rb", "4i", 0.1368, 0, 0.5648], ["Li", "4i", 0.3178, 0, 0.0123], ["Np", "2a", 0, 0, 0], ["Te", "4i", 0.1946, 0, 0.1765], ["Te", "4i", 0.4845, 0, 0.2359]], "relaxed_in": "r²SCAN+rVV10", "starting_structure": "a calculated one from the Alexandria database"}, "values": {"electron_mass_mₑ": 5.4, "electron_masses_by_direction_mₑ": {"along b": 2.7, "at 8° from the normal to the bc plane": 7.2, "at 8° from c": 24}, "electron_density_of_states_mass_mₑ": 8.6, "effective_density_of_conduction_states_at_300_K_per_cm3": 6.4e+20, "distance_to_the_next_conduction_band_of_its_spin_eV": 0.01, "hole_mass_mₑ": 1.5, "hole_masses_by_direction_mₑ": {"along b": 0.73, "along a": 1.8, "normal to the ab plane": 15}, "hole_density_of_states_mass_mₑ": 2.5, "effective_density_of_valence_states_at_300_K_per_cm3": 9.7e+19, "distance_to_the_next_valence_band_of_its_spin_eV": 0.03}, "ground_state": {"method": "r²SCAN+rVV10", "program": "dft", "energy_above_hull_meV_per_atom": 2, "magnetic_order": "antiferromagnetic"}, "notes_on_the_results": {"notes": ["The magnetic cell is twice as large as the crystal's primitive cell. That folds the bands, so the next band can be the same one, brought from another wavevector.", "A check of the slopes at some points suggests that the interpolation makes the electrons about 7% too light."]}, "run_times": {"this_property": ["r²SCAN+rVV10 single point with band energies, 5 runs (18 atoms, 64 k-points, spin-polarised): from 10 min (bands at 320 k-points) to 20 min (bands at 268 k-points) on 16 vCPUs (Intel Xeon), summing to 73 min.", "BoltzTraP2, band interpolation and Boltzmann transport (18 atoms, 22 bands, 587 irreducible k-points): 11 s on 4 vCPUs (Intel Xeon).", "Together these used 20 vCPU-hours."]}}